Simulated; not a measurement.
{"formula": "KEu(SO4)2·H2O", "space_group": "P2_1/c", "property": "Bader charges", "method": {"name": "r²SCAN, with Bader's analysis of the density", "program": "our DFT code", "known_error": "In our tests on over 100 crystals, our DFT code's and VASP's mean charges of an element differed by 0.01 e in the median, and by about 0.3 e at most, in perchlorates, where our DFT code's match a calculation with all the electrons."}, "notes": ["Sites are numbered by element in the order of the structure's list, and are given only where an element's atoms differ by 0.05 e or more.", "A Bader charge is not an oxidation state: in a salt it's usually smaller, and in an alloy it also counts how the atoms share the space.", "Our own script averages the atoms' charges, and gives any maximum of the density on a bond between two like atoms of a non-metal or metalloid to those atoms.", "The remaining notes are on the crystal's structure and ground state.", "r²SCAN puts Eu's filled 4f levels too high, which narrows the gap of a compound of divalent Eu or closes it, and its volume can be 5% too small. It also binds trivalent Eu too weakly, by about 0.6 eV for each Eu atom beyond its usual error, in our test against measurement.", "Beside the open 4f shell of trivalent Ce, Eu or Yb, the gap in r²SCAN usually opens at the 4f levels, and was 4 to 8 times too narrow in our tests on five oxides.", "r²SCAN can choose the wrong magnetic order, or give one to a crystal that really has none."], "caution": "The crystal's structure or ground state is in some doubt; see the notes after the results.", "structure": {"cell": {"a": 10.355, "b": 8.081, "c": 10.47, "beta": 119.33}, "sites": [["K", "4e", 0.2035, 0.1617, 0.185], ["Eu", "4e", 0.253, 0.6333, 0.0431], ["H", "4e", 0.3221, 0.5159, 0.4823], ["H", "4e", 0.4371, 0.5517, 0.6415], ["S", "4e", 0.0457, 0.6515, 0.1774], ["S", "4e", 0.5002, 0.7117, 0.9073], ["O", "4e", 0.0639, 0.7812, 0.0869], ["O", "4e", 0.0835, 0.715, 0.3232], ["O", "4e", 0.1101, 0.0939, 0.3937], ["O", "4e", 0.1449, 0.5134, 0.1868], ["O", "4e", 0.3348, 0.5761, 0.5681], ["O", "4e", 0.3753, 0.6152, 0.9024], ["O", "4e", 0.4099, 0.102, 0.6324], ["O", "4e", 0.4097, 0.2119, 0.9498], ["O", "4e", 0.4365, 0.6595, 0.2914]], "relaxed_in": "r²SCAN", "starting_structure": "a calculated one from the Materials Project"}, "values": {"mean_charges_e": {"K": 0.91, "Eu": 2.25, "H": 0.64, "S": 4.09, "O": -1.4}, "charges_of_unlike_sites_e": {"O1": -1.42, "O2": -1.43, "O3": -1.43, "O4": -1.41, "O5": -1.24, "O6": -1.42, "O7": -1.42, "O8": -1.42, "O9": -1.42}, "mean_basin_volumes_Å3": {"K": 20.5, "Eu": 14.8, "H": 2.0, "S": 3.4, "O": 15.9}}, "ground_state": {"method": "r²SCAN", "program": "our DFT code", "energy_above_hull_meV_per_atom": 0, "magnetic_order": "ferromagnetic", "kind_of_order_is_decided_in_this_method": false}, "notes_on_the_results": {"notes": ["The remaining notes are on the crystal's structure and ground state.", "Its Eu has a moment of about 6 μB, which marks it as trivalent, or nearly so. The real trivalent ion has no moment in its ground state, since its orbital moment, which is left out here, cancels its spin. r²SCAN also puts its one empty majority-spin 4f level at or just above the Fermi level, which closes any real gap or makes it far too narrow.", "The magnetic order is undecided, since the lowest states are too close to rank with confidence."]}, "run_times": {"this_property": ["Our DFT code, r²SCAN single point with Bader charges (60 atoms, 60 k-points, spin-polarised): 5.9 min on 16 vCPUs (Intel Xeon)."]}}